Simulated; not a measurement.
{"film": "amorphous InGaZnO₄ (cooled at 3 K/ps)", "defect": "one H in an oxygen vacancy", "series": "Single H atoms in oxygen vacancies in amorphous InGaZnO₄ (cooled at 3 K/ps), from site to site", "method": "Plane-wave PAW DFT in our DFT code, at the one k-point (¼, ¼, ¼) and at the film's own fixed lattice. r²SCAN found the structures, with the middle of a smooth cutoff at 330 eV in the searches and then at 540 eV. HSE06, DD-PBE0 and HISS are single points at those structures, at 510 eV. DD-PBE0 has 1/ε∞ = 0.275 of exact exchange, by the film's calculated ε∞, and HISS is a double range-separated hybrid. An even number of electrons was relaxed without spin, and then tested for a lower magnetic state in r²SCAN, but in the hybrids only at saddles with a narrow gap. \"HSE06, relaxed\" is no single point, but has each structure converged again in HSE06. At each charge DFT relaxed starting structures about the site, and for a full shell that stayed there a learned potential proposed more. The lowest form at the site was taken, which needn't be the lowest in the cell. Where hops were searched, it then settled, step by step, into any lower minimum that it reaches with its electrons kept, either over less than 0.2 eV or, if that minimum is no hop away, by a way no higher than its lowest hop. Values are for the settled form unless they say otherwise. Only forms with the H on metal were searched, and a hydroxyl beside trapped electrons may lie lower. Further electrons count as the defect's if a metal within 4.2 Å of the H has a good share of them, so their trap may be a new bond beside it. Some starts at −1 moved metals or an O by 1 to 3 Å to make room for one, and how fast such a form arises is unknown. The learned potential followed up only the first round of those starts, and only where that gave a new or lower form. A formation energy has the Fermi level at the conduction edge, counts O from ½O₂ and H from ½H₂ at rest, and has Kumagai and Oba's correction for a charge's images. A level (q/q′) is the Fermi level at which those charges tie. Levels are counted from the same method's conduction edge in the perfect cell, with its atoms at rest, so a negative one is in the gap and a positive one in the band. That edge is at Γ, from a 2×2×2 mesh. Electrons that spread over more than a quarter of the atoms are the band's, and give no value. Atoms' shares and charges, lengths and harmonic wavenumbers are r²SCAN's. A free energy adds the ideal gas and three modes for each atom that comes or goes, and no other change in the film's vibrations or edges. To see whether the glass itself had relaxed, each full shell's form was undone, with any missing O put back in the best of up to 25 holes. A form one hop away wasn't, and may include such a gain. It's the end of one of the lowest few hops, and others may end lower. In, Ga and Zn count as bonded to O within 2.65, 2.35 and 2.5 Å, and to H within 2.45, 2.2 and 2.25. A bond to O is broken or made if it passes that by 0.15 Å on both sides. Coordinates are in Å from the O, the vacant site, the H or the middle of two H.", "film's_making": "The film is modelled by 8 cubic, periodic and stoichiometric cells of 168 atoms, with no surface and no hydrogen of their own. A learned potential cooled each from a melt, at 3 K/ps from 1,900 to 700 K, at no pressure. r²SCAN relaxed the cells to zero pressure, though a cube keeps a shear stress of about 1 GPa, and aged them: it put a vacancy (neutral, and +2) or a proton at each O, or a hydride beside each metal atom, relaxed, undid that and relaxed again, and kept any form that was over 0.04 eV lower with no O–O or metal–metal bond. A wider search can still find lower ones. A sputtered or ALD film isn't made so, and its structure may differ.", "known_errors": "At 34 sites r²SCAN's search was repeated with twice the effort and another seed. Of their 60 forms, 49 kept their energy within 0.05 eV. Seven came out lower, by up to 0.4 eV (about 30% of r²SCAN's gap), and four higher, by up to 0.75. Forms in five compositions were relaxed again in cells eight times as large, in r²SCAN at the lower cutoff and with no new search. Some bare vacancies then gave their electrons to the band, and fell by 0.4 to 1.5 eV (30% of r²SCAN's gap or more), so the small cell can hold forms that a film wouldn't. They were all three neutral ones whose filled level lay within 0.3 eV of the conduction edge, three of 13 from there to 0.7, and seven of nine at +1 within 0.6, but none of 13 deeper forms. With electrons kept at the defect, 39 levels moved by 0.05 eV (root mean square; 4% of that gap), and 81 formation energies by 0.06, but 20 others, in which more than five atoms move over 0.5 Å, by 0.18 (15%). At the same structures, 16 r²SCAN levels differed in VASP by 0.04 eV, and 40 formation energies by 0.07 (root mean squares; 3 and 5% of the gap). From each method's conduction edge, 29 levels lay on average 0.57 eV higher in r²SCAN than in the RPA with G₀W₀'s edge, and 0.40 higher in HSE06 (19 and 14% of G₀W₀'s gap). DD-PBE0's and HISS's differed from the RPA's by 2 and 5% of it (root mean squares), though their gaps are 17% wider. Those tests were made before starts that rearrange the film were added at −1. With about twice the starts, that form's energy then stayed within 0.05 eV at 11 of 16 sites, fell at two, by up to 0.7 eV (about half of r²SCAN's gap), and rose at three, by up to 0.5. In cells eight times as large, 20 forms with two electrons trapped beside one H were relaxed again too. Five of the nine whose filled level lay over r²SCAN's conduction edge or within 0.3 eV of it gave them to the band, but none of 11 deeper ones. With their electrons kept, their levels moved by 0.05 eV (root mean square; 3% of r²SCAN's gap). ", "lab_check": "We found no measured thermodynamic level or formation energy of this defect in an amorphous film, so those and their trends with composition are unchecked. In crystalline ZnO, r²SCAN makes H on an O site a shallow donor, as is observed. Five of hydrogen's harmonic wavenumbers in crystalline ZnO and In₂O₃ were 5.3% from measured ones in r²SCAN (root mean square, with the stretches' anharmonicity taken out), which just misses our bar of 5%. This defect's two were 8% low and 5% high. HSE06's gap of amorphous InGaZnO₄ is 21% under measured ones, and DD-PBE0's and HISS's are 8 to 9% over.", "cell": {"atoms": "In24 Ga24 Zn24 O96", "side_Å": 12.88, "film's_density_g/cm³": 5.88}, "site": "cell 5, site 112 (In2GaZn), an O that was chosen at random, apart from its cell's others", "that_O_in_the_perfect_film": {"its_metals_(and_how_many_O_each_has)": "Zn at 1.96 Å (5 O), Ga at 2.02 Å (6 O), In at 2.19 Å (6 O), In at 2.26 Å (5 O)", "Bader_charge_e": -1.29, "electron's_potential_energy_over_the_mean_at_O_eV": -0.13, "atoms_within_3.5_Å_xyz": "O 0.00 0.00 0.00; Zn 1.23 -1.47 0.41; Ga 0.49 0.56 -1.88; In -1.91 -0.09 1.08; In 0.50 2.05 0.80; O 1.99 -0.82 -1.66; O 1.42 2.16 -1.10; O -1.50 2.06 1.21; O -1.10 1.79 -2.08; O -0.42 -0.99 -2.85; O -0.63 0.15 3.00; O 0.63 -3.05 -0.84; O 1.87 1.56 2.19; O 0.54 -2.61 1.94; O -3.32 0.10 -0.45; Ga 0.95 -2.18 -2.46"}, "cell's_gap_eV": {"r²SCAN": 1.35, "HSE06": 2.49, "DD-PBE0": 3.43, "HISS": 3.4, "HSE06, relaxed": 2.57}, "calculated_static_permittivity_in_the_correction": 12.8, "charges": [{"charge": "+1", "starting_structures": "28", "hydrogen_is": "H on metal", "hydrogen": [{"nearest_O_Å": 2.719, "its_metals": "Zn at 1.81 Å (4 O), In at 1.89 Å (5 O)", "Bader_charge_e": -0.46}], "from_the_chosen_site_Å": 0.74, "film's_change": {"furthest_move": "Zn by 1.01 Å", "move_over_0.5_Å": "2 Zn, 2 O and 1 In", "bonds_broken": "3 Zn–O", "bonds_made": "1 In–O and 1 Zn–O"}, "atoms_within_3.5_Å_xyz": "H 0.00 0.00 0.00; Zn 1.48 -1.01 0.23; In -1.61 0.57 0.82; O 2.10 -0.06 -1.73; Ga 0.78 1.38 -2.22; O 0.71 -1.97 1.80; O 0.80 -2.49 -1.09; O -1.18 2.63 0.36; O -0.43 0.92 2.77; O -0.18 -0.21 -3.03; Ga 1.13 -1.46 -2.61; O -3.13 0.73 -0.64; O 1.47 2.77 -1.11; In 0.71 3.15 0.99; O -2.50 -2.25 -0.59; Ga -0.94 -3.15 -0.93; O -2.61 -0.98 1.98", "H's_wavenumbers_cm⁻¹": [1375, 748, 595], "formation_energy_eV": {"r²SCAN": 3.24, "HSE06": 3.41, "DD-PBE0": 3.86, "HISS": 4.15, "HSE06, relaxed": 3.44}, "of_which_the_images'_correction_in_r²SCAN_eV": 0.06, "a_lower_form_one_hop_away": {"hop": "H moves among the metals", "barrier_in_r²SCAN_eV": 0.38, "formation_energy_eV": {"r²SCAN": 2.86, "HSE06": 2.95, "DD-PBE0": 3.38, "HISS": 3.6, "HSE06, relaxed": 2.99}}, "to_add_for_a_free_energy_eV": {"for its H, against 0.05 bar of H₂": {"100 °C": 0.28}, "note": "Those two gases can't be in equilibrium together. In H₂, water sets a far lower potential for O, which wasn't calculated."}}, {"charge": "0", "starting_structures": "11, of which 6 gave electrons to the conduction band", "hydrogen_is": "H on metal", "hydrogen": [{"nearest_O_Å": 2.438, "its_metals": "Zn at 1.70 Å (4 O), In at 1.82 Å (4 O)", "Bader_charge_e": -0.44}], "trapped_electrons": {"of_the_highest_filled_level": "In with 4 O has 36% (and gains 0.58 e)"}, "from_the_chosen_site_Å": 0.67, "film's_change": {"furthest_move": "Zn by 1.05 Å", "move_over_0.5_Å": "2 Zn, 3 In and 2 O", "bonds_broken": "4 In–O and 2 Zn–O", "bonds_made": "3 In–O and 2 Zn–O"}, "trapped_electrons'_Kohn–Sham_level_eV": {"r²SCAN": -0.12, "HSE06": -0.67, "DD-PBE0": -1.51, "HISS": -1.24, "HSE06, relaxed": -0.64}, "formation_energy_eV": {"r²SCAN": 4.89, "HSE06": 4.7, "DD-PBE0": 4.72, "HISS": 4.87, "HSE06, relaxed": 4.7}}, {"charge": "−1", "starting_structures": "71, of which 38 gave electrons to the conduction band, 2 trapped their charge elsewhere in the film and 2 went to another place or bonding", "hydrogen_is": "H on metal", "hydrogen": [{"nearest_O_Å": 2.591, "its_metals": "Zn at 1.61 Å (3 O), In at 2.02 Å (4 O)", "Bader_charge_e": -0.44}], "trapped_electrons": {"of_the_highest_filled_level": "In with 4 O has 25% (and gains 0.82 e), In with 4 O has 9% (and gains 0.39 e)", "closest_of_those_metals": "In–In at 2.85 Å, against 3.23 in the perfect film"}, "from_the_chosen_site_Å": 2.09, "film's_change": {"furthest_move": "In by 1.10 Å", "move_over_0.5_Å": "3 In, 3 Zn and 3 O", "bonds_broken": "4 In–O, 1 Ga–O and 4 Zn–O", "bonds_made": "4 In–O, 1 Ga–O and 3 Zn–O"}, "atoms_within_3.5_Å_xyz": "H 0.00 0.00 0.00; Zn -0.21 -1.57 -0.32; In -1.46 1.40 0.01; O -0.06 2.20 1.36; O 0.07 -0.25 -2.64; O -1.20 -2.30 1.20; O 1.50 -2.47 0.27; Zn 0.85 -1.86 2.09; Ga -0.47 1.08 2.73; O -0.60 2.45 -1.79; O -2.22 0.54 2.18; O 0.03 -0.63 3.24; O 2.57 2.05 -0.41; O -1.21 -2.63 -1.73; Zn 1.98 -0.22 -2.76; Zn 1.82 2.60 1.36; Ga -1.30 1.17 -3.03", "H's_wavenumbers_cm⁻¹": [1609, 775, 619], "trapped_electrons'_Kohn–Sham_level_eV": {"r²SCAN": -0.56, "HSE06": -1.22, "DD-PBE0": -2.07, "HISS": -1.8, "HSE06, relaxed": -1.25}, "formation_energy_eV": {"r²SCAN": 4.63, "HSE06": 4.26, "DD-PBE0": 3.9, "HISS": 4.15, "HSE06, relaxed": 4.23}, "of_which_the_images'_correction_in_r²SCAN_eV": 0.06, "to_add_for_a_free_energy_eV": {"note": "Those two gases can't be in equilibrium together. In H₂, water sets a far lower potential for O, which wasn't calculated."}}], "level_(+1/−1)_from_the_conduction_edge_eV": {"r²SCAN": 0.7, "HSE06": 0.43, "DD-PBE0": 0.02, "HISS": 0.0, "HSE06, relaxed": 0.39}, "that_level_with_the_lower_forms_one_hop_away_eV": {"r²SCAN": 0.89, "HSE06": 0.66, "DD-PBE0": 0.26, "HISS": 0.27, "HSE06, relaxed": 0.62}, "stable_charge_at_the_conduction_edge,_before_any_hop": {"r²SCAN": "+1", "HSE06": "+1", "DD-PBE0": "+1", "HISS": "+1", "HSE06, relaxed": "+1"}, "those_methods_agree_on_it": true, "formation_energy_of_this_site's_vacancy_with_no_H,_before_any_settling_elsewhere,_by_charge_eV": {"+2": {"r²SCAN": 3.21, "HSE06": 3.48, "DD-PBE0": 4.34, "HISS": 4.65}, "0": {"r²SCAN": 4.15, "HSE06": 4.11, "DD-PBE0": 4.2, "HISS": 4.71, "HSE06, relaxed": 4.07}}, "energy_of_filling_it_from_H₂,_for_each_H,_with_electrons_at_the_conduction_edge_eV": {"from charge 0 to +1": {"r²SCAN": -0.91, "HSE06": -0.71, "DD-PBE0": -0.35, "HISS": -0.56, "HSE06, relaxed": -0.63}, "from charge +2 to +1": {"r²SCAN": 0.03, "HSE06": -0.07, "DD-PBE0": -0.49, "HISS": -0.5}}, "notes": ["At charge +1, the film doesn't go back once the defect is undone, but in r²SCAN stays 0.31 eV over where it began.", "At charge 0, in r²SCAN, the highest filled level lies over the conduction edge or within 0.6 eV of it, so in a larger cell the band may take its electrons."], "note_on_the_runs": "A run of rough relaxations has up to four, with the time of all and the steps of the longest.", "run_times": ["rough r²SCAN relaxations of a search, in our DFT code, 27 runs (168 atoms): 42 to 749 s each on 8 vCPUs (AMD EPYC, Intel Xeon).", "relaxations with a learned potential, and not DFT, 2 runs (168 atoms): 7 to 20 s each on one shared H100.", "rough r²SCAN relaxations of a search, in our DFT code, 33 runs (168 atoms): 135 to 2,666 s each on 4 vCPUs (AMD EPYC, Intel Xeon).", "r²SCAN relaxation and single point, in our DFT code, 6 runs (168 atoms): 216 to 619 s each on 8 vCPUs (AMD EPYC, Intel Xeon).", "single points in HSE06, DD-PBE0, HISS, with the search for lower states, in our DFT code, 2 runs (168 atoms): 40 to 44 s each on one H200.", "HSE06 relaxation and single point, in our DFT code, 2 runs (168 atoms): 22 to 27 s each on one H200.", "r²SCAN force constants by finite differences, in our DFT code, 3 runs (168 atoms): 170 to 244 s each on 8 vCPUs (AMD EPYC).", "single points in HSE06, DD-PBE0, HISS, with the search for lower states, in our DFT code, 2 runs (168 atoms): 61 to 96 s each on one H100.", "HSE06 relaxation and single point, in our DFT code, 2 runs (168 atoms): 26 to 49 s each on one H100.", "the molecule O₂ in each method, in our DFT code (2 atoms): 256 s on 8 vCPUs (AMD EPYC).", "the molecule H₂ in each method, in our DFT code (2 atoms): 149 s on 8 vCPUs (AMD EPYC).", "single points in r²SCAN, HSE06, DD-PBE0, HISS, with the search for lower states, in our DFT code (168 atoms): 118 s on one H200.", "single points in HSE06, with the search for lower states, in our DFT code (168 atoms): 39 s on one H200."]}